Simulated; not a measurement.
{"formula": "Ba6Ge25", "space_group": "P4_132", "property": "a calculation that gave no result", "of": "relaxed structure and ground state", "method": {"name": "SCAN", "program": "VASP 6.6.1", "in_general": "The crystal is relaxed with density functional theory in VASP, a plane-wave PAW code, using SCAN, a meta-GGA functional, with spin. DFT starts from a learned potential's guess (PET-MAD or PET-OMat) where that lies near the starting structure, and from the starting structure too where the guess goes far. A few collinear magnetic orders are tried wherever a moment survives, and the relaxation keeps the starting symmetry unless such an order lowers it. All this is at 0 K, for perfectly ordered crystals, without zero-point energy, spin–orbit coupling, a Hubbard U or long-range dispersion forces. VASP gives the energies, forces and stresses, and our own optimiser moves the atoms and the cell, with the stress corrected for the finite cutoff."}, "notes": ["Its times may leave out other runs that it had begun."], "structure": {"relaxed_in": null, "starting_structure": "a measured one from the Crystallography Open Database", "before_relaxation": {"space_group": "P4_132", "cell": {"a": 14.556}, "sites": [["Ba", "4a", 0.375, 0.375, 0.375], ["Ba", "8c", 0.0607, 0.0607, 0.0607], ["Ba", "12d", 0.125, 0.1887, 0.4387], ["Ge", "8c", 0.2182, 0.2182, 0.2182], ["Ge", "8c", 0.8249, 0.8249, 0.8249], ["Ge", "12d", 0.125, 0.8309, 0.0809], ["Ge", "24e", 0.0001, 0.2962, 0.0429], ["Ge", "24e", 0.0101, 0.3767, 0.3147], ["Ge", "24e", 0.0834, 0.5847, 0.6468]]}}, "notes_on_the_results": {"notes": ["It was stopped before it finished."]}, "run_times": {"this_calculation": ["The learned potential PET-MAD, first guess at the structure, which DFT may not use (124 atoms): 21 s on 4 vCPUs (AMD EPYC).", "VASP, SCAN single point, out of memory (124 atoms, 4 k-points, spin-polarised, light settings): 91 min on 32 vCPUs (AMD EPYC).", "VASP, check of an input that wasn't run, unfinished: 2 s on 16 vCPUs (AMD EPYC).", "VASP, SCAN single point (124 atoms, 4 k-points, spin-polarised, light settings): 5.4 h on 16 vCPUs (AMD EPYC).", "The learned potential PET-OMat, finite-difference Hessian to precondition DFT's relaxation (124 atoms): 26 s on 4 vCPUs (AMD EPYC).", "VASP, SCAN relaxation, unfinished (124 atoms, 2×2×2 k-mesh): 5.0 h on 32 vCPUs (AMD EPYC).", "Together these used 295 vCPU-hours."]}}